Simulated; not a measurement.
{"material": "amorphous Sn₄₀In₂₈Al₂₅Ga₇ oxide", "nominal_atomic_percent": {"Al": 9.26, "Ga": 2.59, "In": 10.37, "O": 62.96, "Sn": 14.81}, "how_its_cells_were_made": "The learned potential PET-MAD-S 1.6 cooled 6 melts of about 100 atoms (starting temperature 3500 to 4100 K) at 78 to 240 K/ps, with its pressure corrected to DFT's, to 45% of their starting temperature, and then to 300 K in a few ps. VASP, in r²SCAN+rVV10 without spin, then relaxed each glass's atoms and volume at 0 K. Springs kept the hot anions from pairing. So fast a quench leaves more disorder than a real glass has, and the composition may really crystallise or unmix.", "cell": "Number 3 of 6. One cell's values scatter about the glass's.", "atoms_in_the_cell": {"Al": 9, "Ga": 3, "In": 10, "O": 61, "Sn": 14}, "structure": {"method": "A learned potential's quench, last relaxed in r²SCAN+rVV10 by our DFT code.", "cubic_cell_side_angstrom": 10.65, "positions_angstrom": {"Al": [[1.57, 10.63, 8.69], [8.2, 3.67, 7.6], [6.18, 10.32, 10.02], [0.44, 2.16, 7.42], [2.29, 0.38, 5.63], [3.17, 3.79, 7.29], [8.99, 4.31, 4.46], [3.01, 2.17, 3.01], [10.45, 2.63, 10.19]], "Ga": [[8.3, 8.57, 10.62], [4.0, 8.4, 4.7], [9.17, 8.03, 7.51]], "In": [[9.06, 0.46, 8.33], [9.13, 5.54, 10.02], [3.11, 5.33, 4.29], [6.74, 5.6, 2.31], [6.34, 6.05, 7.44], [5.91, 0.6, 3.96], [4.13, 5.96, 10.17], [7.3, 8.26, 5.02], [1.03, 7.88, 5.03], [8.62, 2.27, 2.4]], "O": [[9.3, 4.41, 6.22], [1.82, 0.95, 7.22], [4.91, 9.44, 3.46], [1.24, 9.44, 0.47], [9.42, 8.31, 4.54], [2.78, 0.81, 9.76], [3.72, 9.97, 5.85], [6.6, 4.16, 6.66], [0.43, 6.23, 2.03], [5.43, 10.13, 8.3], [7.67, 4.98, 8.74], [2.41, 3.91, 2.8], [5.45, 7.88, 5.9], [0.64, 8.63, 2.93], [4.02, 2.46, 8.08], [0.2, 7.38, 6.99], [7.64, 3.18, 4.25], [3.52, 8.65, 1.27], [7.93, 7.03, 6.63], [0.16, 9.51, 8.62], [2.62, 1.7, 4.61], [4.73, 3.97, 0.11], [1.42, 3.59, 6.99], [5.33, 5.21, 3.87], [2.93, 7.52, 6.08], [0.9, 9.95, 5.31], [3.74, 1.93, 1.24], [6.91, 1.09, 2.11], [3.95, 4.3, 5.86], [7.21, 3.74, 1.47], [9.79, 4.01, 0.56], [5.56, 1.67, 5.8], [7.97, 10.28, 9.81], [5.13, 10.37, 0.84], [9.21, 9.11, 1.48], [3.07, 4.66, 8.83], [8.53, 5.8, 3.65], [5.11, 6.52, 1.28], [9.81, 3.31, 8.52], [7.54, 10.31, 4.73], [8.36, 6.66, 0.99], [4.88, 2.44, 3.33], [9.78, 0.68, 3.38], [9.86, 1.39, 6.42], [2.14, 6.8, 10.53], [9.25, 7.62, 9.33], [1.44, 3.23, 0.16], [7.02, 7.79, 2.94], [5.88, 1.51, 9.9], [1.92, 0.69, 2.26], [2.6, 9.01, 8.62], [2.94, 7.26, 3.48], [0.37, 5.76, 8.87], [1.06, 5.71, 5.06], [9.92, 1.46, 0.85], [4.87, 7.03, 8.5], [10.13, 3.54, 3.32], [6.45, 8.53, 10.58], [8.72, 9.64, 6.87], [0.3, 1.31, 9.06], [7.62, 1.98, 7.84]], "Sn": [[9.55, 10.48, 5.16], [0.32, 5.29, 6.9], [5.5, 8.48, 1.72], [0.07, 10.48, 1.83], [5.73, 3.55, 4.94], [3.25, 2.85, 10.01], [9.3, 7.43, 2.67], [0.66, 4.23, 1.88], [4.17, 8.65, 7.42], [1.0, 7.75, 9.07], [5.75, 2.43, 1.13], [5.71, 1.47, 7.79], [3.11, 10.57, 0.84], [1.88, 7.68, 1.7]]}}, "density": {"method": "The volume that VASP's r²SCAN+rVV10 gave after the learned potential's quench.", "known_error": "It was 4% from the measured density (root mean square) in 45 oxide glasses and dense films.", "g_per_cm3": 5.83}, "thermal_conductivity": {"method": "Calculated by the harmonic theory of Allen and Feldman, in r²SCAN+rVV10 without spin, by our plane-wave PAW DFT code. That relaxed the cell's atoms again at its volume, to 0.003 eV/Å, and found its force constants by perturbation theory, at 500 eV and Γ. They were interpolated to 4×4×4 wavevectors, with the long-ranged forces of the Born charges. A mode's diffusivity sums its couplings to the others by the heat flux, and we gave that sum's delta function a Gaussian's standard deviation of 1.2 meV, which is four spacings of the lower half of the modes. The modes have Bose–Einstein statistics, and the structure is frozen at every temperature. Anharmonicity, the long free paths of sound waves, any electrons' heat and a film's interfaces are left out.", "known_error": "It usually reads low, and it failed its check on films. For about 55 bulk oxide glasses at room temperature, it gave a median 0.8 of the measured value, and 0.65 to 1.1 for eight in ten. About a quarter of those were measured as diffusivities, which we multiplied by our own heat capacities. For 19 oxide and nitride films the median was 0.8 too, but that range was 0.5 to 1.6, and it predicted the changes between one laboratory's films no better than assuming none. In–Zn and In–Ga–Zn oxides read 0.45 to 0.75, and no oxide of Hf or Zr could be checked. Other temperatures are nearly unchecked, and the cold values can be much lower still, as Si₃N₄'s was at 100 K.", "at_300_k_w_per_m_k": 0.796, "along_x_y_and_z_at_300_k_w_per_m_k": [0.789, 0.791, 0.808], "by_temperature_w_per_m_k": {"100 K": 0.411, "150 K": 0.558, "200 K": 0.664, "250 K": 0.741, "300 K": 0.796, "400 K": 0.865, "500 K": 0.903, "600 K": 0.926}}, "dielectric_response": {"method": "Perturbation theory in r²SCAN+rVV10 by our DFT code, on a shifted 2×2×2 mesh, with the ions' part from the harmonic modes at Γ. One soft mode can dominate that part in a cell.", "known_error": "These weren't themselves checked against measurements. In 356 oxide cells both constants were a median 2% above those of a method in VASP, whose static constant erred by about 25% against measured oxides. That one was 1.6 to 1.8 times too high for five of nine films with much La or Zr, and only 0.4 to 0.6 of the four highest measured constants, those of Nb₂O₅, SrTa₂O₆, LaLuO₃ and a bismuth borate.", "electronic_dielectric_constant": 3.91, "static_dielectric_constant": 12.9, "mean_born_charges_e": {"Al": 2.88, "Ga": 2.86, "In": 3.3, "O": -2.03, "Sn": 4.0}}, "notes_on_the_results": {"remarks": ["1 of the 6 melts showed Bragg peaks at first, and ended amorphous only when cooled again, faster."]}, "run_times": ["r²SCAN+rVV10 relaxation, perturbation theory with a field and Allen–Feldman sums in our DFT code (97 atoms): 495 s on 16 vCPUs (AMD EPYC)."]}